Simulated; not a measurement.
{"material": "amorphous Ge₃₇As₂₃Se₄₀", "family": "selector and phase-change alloys", "design": {"base": "Ge", "second": "Se", "second_percent": 40, "third": "As", "third_percent": 23, "fourth": null, "fourth_percent": 0}, "nominal_atomic_percent": {"As": 23.0, "Ge": 37.0, "Se": 40.0}, "method": "One cell of this glass, which learned potentials quenched from the melt and DFT then relaxed. One cell's values scatter about the glass's. The melts were cooled under a load, which was chosen to bring six trial glasses near their measured densities. So fast a quench leaves more disorder than a real glass has, and the composition may really crystallise or unmix. VASP then calculated the cells in r²SCAN+rVV10 at one k-point, without spin. A cell counts as relaxed if no force is over 0.15 eV/Å. A learned potential proposes how the ions follow a strain or a field, and directions in which it slides are pinned. That can leave one cell's modulus a fifth too high. The moduli are Voigt's averages, an upper bound. Neighbours are counted within 0.4 Å of the sum of their covalent radii but not across four-membered rings, and their means are over the atoms. The mean bond length averages each kind of bond's median. The formation energy is from the elements' crystals and molecules, whose runs had their own cutoff and k-meshes, with no correction. The electrons' responses are plain r²SCAN's. The spectrum is of independent electrons on a finer mesh, with the empty bands raised by HSE06's shift. Tauc's line is fitted where α is 100,000 to 400,000 per cm. The index is at 1550 nm, from that spectrum alone. The index leaves out the defects' absorption, below the Tauc gap or under 0.25 eV in r²SCAN. A nearly gapless cell's index can be a fifth from the others'.", "check_against_measurements": {"summary": "Against measurements on chalcogenide films and glasses, this method's mean error, and its root-mean-square error in a change, were: density 3% low and 4% (32 cases, and 1 with no value); Young's modulus 14% low and 20% (32 cases); index 7% high and 11% (18 cases); dielectric constant κ 4% high and 24% (8 cases, and 2 with no value); Tauc gap 22% low and 29% (27 cases). Over amorphous materials of all sorts, they were 1% high and 2% for 50 bond lengths, and 1% high and 13% for 53 coordination numbers. Between like materials the Tauc gap did no better than predicting no change. There were too few cases to judge dielectric constant κ. No formation energy or thermal conductivity was compared.", "properties": {"density": {"bar": "met", "least_change_taken_as_resolved": "10%"}, "Young's modulus": {"bar": "missed, with an error in a change of 20%, against a bar of 13% and 44% for predicting no change", "least_change_taken_as_resolved": "22%"}, "refractive index": {"bar": "missed, with an error in a change of 11%, against a bar of 3.5% and 22% for predicting no change", "least_change_taken_as_resolved": "13%"}, "mean bond length": {"bar": "missed, with an error in a change of 2.7% among films, against a bar of 2% and 22% for predicting no change", "least_change_taken_as_resolved": "4%"}, "mean coordination number": {"bar": "missed, with an error in a change of 13% (15% among films), against a bar of 10% and 69% for predicting no change", "least_change_taken_as_resolved": "17%"}}, "failed": {"Tauc gap, between like materials": "an error in a change of 29%, against a bar of 9% and 24% for predicting no change"}}, "atoms_in_the_cell": {"As": 24, "Ge": 38, "Se": 41}, "density_g_per_cm3": 4.674, "youngs_modulus_gpa": 32.074, "mean_coordination": 2.971, "mean_bond_length_angstrom": 2.438, "formation_energy_ev_per_atom": -0.075, "static_dielectric_constant": 15.192, "refractive_index": 3.308, "tauc_gap_ev": 1.055, "bulk_modulus_gpa": 20.945, "shear_modulus_gpa": 12.883, "electronic_dielectric_constant": 9.947, "hse06_gap_between_levels_at_gamma_ev": 0.763, "failures": [], "structure_from_the_learned_potential": {"cubic_cell_side_angstrom": 14.062, "positions_angstrom": {"As": [[5.174, 4.085, 6.301], [13.419, 4.395, 1.841], [4.001, 9.218, 7.977], [6.866, 11.827, 9.335], [4.686, 7.931, 5.962], [9.606, 2.859, 11.169], [14.056, 1.997, 2.188], [7.854, 1.041, 0.708], [8.456, 0.158, 2.894], [10.819, 0.055, 8.589], [9.686, 8.431, 2.429], [6.279, 6.245, 6.779], [2.127, 10.572, 0.172], [5.753, 10.919, 7.332], [11.976, 1.986, 10.903], [11.951, 3.404, 8.902], [8.507, 9.113, 4.509], [10.252, 1.654, 3.708], [9.857, 4.664, 9.401], [8.741, 3.265, 7.627], [10.938, 2.084, 7.108], [0.492, 9.395, 11.515], [14.018, 11.123, 13.176], [11.55, 3.592, 0.344]], "Ge": [[7.759, 6.771, 4.854], [11.367, 13.008, 4.649], [6.424, 13.154, 0.423], [7.88, 9.822, 11.08], [11.709, 1.612, 1.739], [9.189, 3.816, 3.203], [4.933, 12.144, 10.816], [5.343, 8.306, 9.841], [10.295, 9.916, 12.277], [2.514, 6.792, 5.522], [4.796, 12.446, 2.156], [11.158, 10.384, 2.376], [10.352, 12.732, 2.303], [13.707, 7.305, 12.575], [7.925, 9.322, 0.917], [2.232, 1.542, 10.201], [7.002, 0.031, 8.379], [2.629, 0.443, 13.48], [13.915, 2.058, 4.604], [5.743, 6.686, 13.222], [3.999, 12.609, 7.689], [4.458, 3.506, 12.109], [9.88, 12.902, 6.699], [3.908, 3.795, 4.016], [10.479, 9.329, 5.964], [2.713, 13.941, 4.529], [0.232, 3.565, 7.991], [5.837, 2.485, 1.531], [5.833, 8.725, 2.049], [4.922, 13.85, 12.607], [0.74, 4.149, 13.899], [8.868, 1.435, 9.237], [2.548, 12.757, 1.176], [1.832, 5.426, 7.468], [12.575, 10.052, 10.189], [13.867, 8.448, 7.305], [13.496, 3.708, 11.835], [13.129, 9.751, 0.969]], "Se": [[12.178, 7.698, 0.29], [1.653, 6.265, 13.332], [5.337, 9.922, 11.754], [7.644, 8.122, 9.371], [12.157, 10.584, 4.616], [12.329, 5.738, 11.413], [0.82, 0.393, 12.013], [1.091, 13.15, 2.977], [13.543, 10.662, 8.083], [1.044, 8.663, 5.304], [6.37, 6.558, 2.908], [7.952, 7.758, 13.126], [4.233, 7.891, 0.526], [0.971, 7.142, 8.922], [10.851, 8.441, 10.356], [2.275, 12.282, 6.135], [0.585, 1.233, 8.324], [4.647, 6.408, 11.095], [8.199, 11.54, 14.051], [13.072, 3.951, 5.612], [6.083, 1.607, 11.707], [6.899, 3.38, 3.564], [2.843, 12.103, 9.719], [11.407, 11.854, 11.184], [4.967, 0.047, 3.851], [1.333, 3.929, 10.435], [6.275, 4.383, 13.644], [7.751, 13.788, 6.134], [9.771, 5.441, 4.822], [4.785, 0.789, 7.9], [9.569, 4.686, 1.022], [11.617, 13.632, 0.525], [11.701, 7.469, 6.835], [2.42, 5.667, 3.482], [2.216, 2.103, 5.299], [1.158, 9.471, 2.092], [3.857, 4.541, 8.312], [13.261, 14.041, 5.684], [4.86, 10.383, 3.437], [9.716, 10.731, 7.701], [2.83, 2.808, 0.192]]}}, "structure_relaxed_by_dft": {"cubic_cell_side_angstrom": 14.044, "positions_angstrom": {"As": [[5.167, 4.044, 6.27], [13.566, 4.439, 1.86], [3.868, 9.173, 8.015], [6.798, 11.822, 9.343], [4.524, 7.892, 5.977], [9.606, 2.698, 11.279], [0.14, 2.029, 2.155], [7.887, 1.009, 0.68], [8.511, 0.172, 2.895], [10.898, 0.203, 8.511], [9.652, 8.463, 2.482], [6.198, 6.251, 6.759], [2.194, 10.546, 0.183], [5.661, 10.873, 7.381], [11.962, 2.183, 10.535], [11.828, 3.992, 8.842], [8.462, 9.191, 4.54], [10.324, 1.698, 3.659], [9.289, 4.628, 9.746], [8.67, 3.349, 7.716], [10.995, 2.38, 7.135], [0.491, 9.354, 11.499], [0.004, 11.082, 13.173], [11.681, 3.659, 0.331]], "Ge": [[7.726, 6.809, 4.854], [11.413, 13.113, 4.645], [6.395, 13.127, 0.456], [7.826, 9.833, 11.089], [11.818, 1.648, 1.691], [9.211, 3.839, 3.162], [4.86, 12.104, 10.819], [5.329, 8.302, 9.79], [10.269, 9.973, 12.213], [2.406, 6.61, 5.566], [4.791, 12.404, 2.216], [11.167, 10.403, 2.422], [10.408, 12.764, 2.286], [13.697, 7.278, 12.57], [7.921, 9.357, 0.895], [2.34, 1.358, 10.402], [6.988, 0.06, 8.396], [2.621, 0.451, 13.589], [13.858, 2.18, 4.558], [5.821, 6.668, 13.118], [3.928, 12.59, 7.679], [4.514, 3.443, 12.023], [9.886, 13.065, 6.636], [3.888, 3.721, 3.989], [10.451, 9.426, 5.973], [2.627, 13.957, 4.563], [0.165, 3.108, 8.335], [5.897, 2.491, 1.466], [5.827, 8.73, 1.994], [4.86, 13.79, 12.624], [0.85, 4.158, 13.851], [8.9, 1.454, 9.235], [2.548, 12.738, 1.26], [1.63, 5.034, 7.331], [12.579, 10.038, 10.149], [13.77, 8.294, 7.277], [13.461, 3.662, 11.867], [13.144, 9.736, 1.021]], "Se": [[12.224, 7.671, 0.364], [1.723, 6.268, 13.153], [5.253, 9.868, 11.741], [7.635, 8.215, 9.286], [12.171, 10.627, 4.657], [12.288, 5.725, 11.493], [0.78, 0.385, 12.18], [1.014, 13.106, 3.013], [13.6, 10.548, 8.044], [0.883, 8.44, 5.228], [6.422, 6.588, 2.844], [8.021, 7.754, 13.091], [4.263, 7.777, 0.481], [0.809, 6.862, 8.808], [10.832, 8.452, 10.341], [2.305, 12.147, 6.034], [0.95, 0.805, 8.466], [4.764, 6.318, 10.969], [8.236, 11.593, 0.013], [12.755, 4.079, 5.149], [6.137, 1.545, 11.819], [6.912, 3.397, 3.505], [2.764, 12.119, 9.742], [11.465, 11.872, 11.169], [4.887, 0.079, 3.862], [1.382, 3.823, 10.4], [6.375, 4.382, 13.517], [7.691, 13.804, 6.122], [9.753, 5.504, 4.777], [4.734, 0.779, 7.877], [9.623, 4.637, 0.949], [11.677, 13.638, 0.487], [11.516, 7.497, 6.859], [2.55, 5.672, 3.414], [2.165, 2.139, 5.403], [1.216, 9.462, 2.107], [3.815, 4.471, 8.241], [13.273, 0.114, 5.737], [4.767, 10.306, 3.429], [9.757, 10.901, 7.684], [2.968, 2.863, 0.161]]}}, "run_times": ["melt and quench on a learned NEP in LAMMPS, and an anneal on PET-MAD-S 1.6, 6 runs (97 to 103 atoms): 826 to 1,262 s each on 4 vCPUs (AMD EPYC, Intel Xeon).", "r²SCAN+rVV10 relaxation in VASP, 6 runs (97 to 103 atoms): 461 to 1,266 s each on 16 vCPUs (AMD EPYC, Intel Xeon).", "r²SCAN response to a field in VASP, 4 runs (97 to 103 atoms): 1,868 to 2,882 s each on 16 vCPUs (AMD EPYC).", "r²SCAN+rVV10 force constants in VASP, 4 runs (97 to 103 atoms): 585 to 840 s each on 16 vCPUs (AMD EPYC, Intel Xeon).", "r²SCAN+rVV10 elastic constants in VASP, 6 runs (97 to 103 atoms): 530 to 1,184 s each on 16 vCPUs (AMD EPYC, Intel Xeon).", "HSE06 levels in VASP, 4 runs (97 to 103 atoms): 124 to 215 s each on 16 vCPUs (AMD EPYC, Intel Xeon).", "r²SCAN optical spectrum in VASP, 4 runs (97 to 103 atoms): 336 to 531 s each on 16 vCPUs (AMD EPYC, Intel Xeon)."]}